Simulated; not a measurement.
{"formula": "Y2PtSn4", "space_group": "Amm2", "property": "Bader charges", "method": {"name": "r²SCAN, with Bader's analysis of the density", "program": "our DFT code", "known_error": "In our tests on over 100 crystals, our DFT code's and VASP's mean charges of an element differed by 0.01 e in the median, and by about 0.3 e at most, in perchlorates, where our DFT code's match a calculation with all the electrons."}, "notes": ["Sites are numbered by element in the order of the structure's list, and are given only where an element's atoms differ by 0.05 e or more.", "A Bader charge is not an oxidation state: in a salt it's usually smaller, and in an alloy it also counts how the atoms share the space.", "Our own script averages the atoms' charges, and gives any maximum of the density on a bond between two like atoms of a non-metal or metalloid to those atoms.", "Electrons between the atoms, as in an electride, count as an atom's unless the density has a maximum there.", "The values leave out spin–orbit coupling.", "The remaining notes are on the crystal's structure and ground state.", "r²SCAN puts grey tin, the reference for Sn, about 0.1 eV per atom too far below white tin, the metal (against the real difference in Mehl et al., arXiv:2010.07168). So a metal's formation energy can be about 0.1 eV too high for each Sn atom, as our fit to measured intermetallics also finds, with a wide scatter. That changes its energy above the hull only where elemental Sn is a competing phase."], "structure": {"cell": {"a": 4.356, "b": 4.32, "c": 18.661}, "sites": [["Y", "2a", 0, 0, 0], ["Y", "2b", 0.5, 0, 0.2178], ["Pt", "2a", 0, 0, 0.7815], ["Sn", "2a", 0, 0, 0.37], ["Sn", "2a", 0, 0, 0.644], ["Sn", "2b", 0.5, 0, 0.5453], ["Sn", "2b", 0.5, 0, 0.8681]], "relaxed_in": "r²SCAN", "starting_structure": "a guess, made by putting other elements into a known structure and scaling its cell"}, "values": {"mean_charges_e": {"Y": 1.67, "Pt": -1.59, "Sn": -0.44}, "charges_of_unlike_sites_e": {"Y1": 1.58, "Y2": 1.76, "Sn1": -0.13, "Sn2": -0.67, "Sn3": -0.81, "Sn4": -0.13}, "mean_basin_volumes_Å3": {"Y": 17.5, "Pt": 26.6, "Sn": 28.5}}, "ground_state": {"method": "r²SCAN", "program": "our DFT code", "energy_above_hull_meV_per_atom": 101, "magnetic_order": "none"}, "run_times": {"this_property": ["Our DFT code, r²SCAN single point with Bader charges (7 atoms, 560 k-points): 37 s on 4 vCPUs (AMD EPYC)."]}}